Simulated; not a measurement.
{"formula": "ZnO", "space_group": "P6_3mc", "property": "point defect", "of": {"defect": "interstitial Li"}, "method": {"name": "r²SCAN supercell at one k-point, searched from several starting structures in PBEsol, corrected for its size, and set against HSE06's band edges, with the energies of the states that are stable or nearly so from a larger supercell of 140 atoms", "program": "VASP 6.6.1, with our DFT code for the band edges and the permittivity, and pydefect 0.10.1 for the correction", "known_error": "This sort of defect wasn't checked systematically, but donors' levels deeper than 0.1 eV were 0.4 eV from measured ones on average, and anion vacancies' 0.6 eV; formation energies were 0.5 eV off for Schottky and Frenkel pairs, nearly all in halides, and a like calculation of neutral oxygen vacancies was 0.8 eV off; those tests had no larger supercell."}, "notes": ["Charges from +1 to −1 were calculated, in a supercell of 72 atoms whose images lie 9.7 Å apart. There, at one mean-value k-point, away from Γ, VASP relaxed five defect structures with PBEsol, and then, with r²SCAN, the best at each charge that the defect held. A relaxation stops, often at its first step in the second functional, once it is predicted to gain under 4 meV more in the first or 8 meV in the second, and that gain is counted. One that runs out of steps may have up to 50 meV left. The size correction (after Kumagai and Oba) uses a static permittivity of 8.8 to 9.7 by axis.", "The remaining notes are on the crystal's structure and ground state.", "The gap of an oxide of Zn, Cd, In or tetravalent Sn in r²SCAN is often half the real one."], "caution": "Some of these results are doubtful; see the notes after them.", "structure": {"cell": {"a": 3.235, "c": 5.212}, "sites": [["Zn", "2b", "1/3", "2/3", 0], ["O", "2b", "1/3", "2/3", 0.3795]], "relaxed_in": "r²SCAN", "starting_structure": "a measured one from the Crystallography Open Database"}, "values": {"host_band_gap_eV": 2.53, "stable_charges": [1, 0], "transition_levels": [{"charges": "+1/0", "above_valence_band_eV": 2.49, "below_conduction_band_eV": 0.03, "kind": "shallow donor"}], "formation_energy_with_fermi_level_at_valence_band_top_eV": {"+1": -1.52, "0": 0.98}, "formation_energy_with_fermi_level_in_mid_gap_eV": -0.25, "growth_for_these_energies": {"favours_the_defect": "most", "chemical_potentials_from_elements_at_0_K_eV": {"Li": -1.39}, "in_equilibrium_with": ["elemental Zn", "solid Li₁₀Zn₄O₉ from the Materials Project"]}}, "measured": ["Measured on ZnO (P63mc): defect level below the conduction band 0.05 eV (for Li, donor, interstitial)."], "ground_state": {"method": "r²SCAN", "program": "our DFT code", "energy_above_hull_meV_per_atom": 0, "magnetic_order": "none"}, "notes_on_the_results": {"notes": ["Aligned by the mean electrostatic potential, HSE06's valence-band top lies 0.92 eV below r²SCAN's, and its conduction-band bottom 0.38 eV above r²SCAN's, whose gap is 1.23 eV with the supercell's settings. Unless it is said below, a deep level stays put while those edges move, so its depth changes by that edge's shift.", "With r²SCAN, VASP also relaxed the states that are stable or nearly so in a larger supercell, of 140 atoms whose images lie 12.4 Å apart, and corrected them likewise. That changed their energies by −0.05 eV at +1. The results include those changes, while the structures and any other state's energy are the first cell's. Counting from the valence-band top, the first cell alone gave (+1/0) shallow, about 0.034 eV from the conduction-band bottom by a hydrogen-like model.", "The level (+1/0) is shallow: no deeper state of its electron was found by a search that began in PBEsol, and a hydrogen-like model with a calculated band mass of 0.2 free-electron masses binds it by roughly 0.034 eV.", "At a charge of +1, it has 3 O at 1.93 Å.", "From its element at 0 K, whatever else that would form, it costs 1.39 eV less.", "O₂ is taken as no richer than at 1000 K and 1 bar, and all else is at 0 K. With the Fermi level less than 1.52 eV above the valence-band top its energy is below zero, so it would form until it had pushed the Fermi level back.", "Only the nearest neighbours are listed, so longer bonds may be left out. HSE06 often makes so wide a gap too narrow, by a few tenths of an eV or, in the widest, by over 2 eV, so levels may lie further from one edge or both than is given, and one just inside the true gap may be missed. The edges' error also passes into the formation energies of charged states, and of those with a shallow or localised carrier."]}, "run_times": {"this_property": ["Our DFT code, r²SCAN single point (4 atoms, 245 k-points): 4 s on 4 vCPUs (Intel Xeon Platinum 8488C).", "Our DFT code, HSE06 single point with band energies (4 atoms, 405 k-points, bands at 1 k-point): 16 s on 16 vCPUs (AMD EPYC).", "Our DFT code, r²SCAN single point with band energies (4 atoms, 486 k-points, bands at 4 k-points): 6 s on 4 vCPUs (Intel Xeon Platinum 8488C).", "Our DFT code, r²SCAN DFPT Γ-point phonons, permittivity and Born charges with their ground state (4 atoms, 600 k-points, 600-point k-mesh for the density and further k-points of its own for the field's response): 44 s on 4 vCPUs (Intel Xeon).", "pydefect, finite-size charge corrections, 6 runs: 2 to 3 s each on 4 vCPUs (Intel Xeon), summing to 13 s.", "Its runs, timed or not, include those on the perfect crystal, and any on an element, but not those behind its hull of competing phases."]}}